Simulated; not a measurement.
{"material": "amorphous As₃₈Se₆₂", "nominal_atomic_percent": {"As": 38.0, "Se": 62.0}, "how_its_cells_were_made": "A learned potential (a NEP) cooled 6 melts of about 100 atoms (starting temperature 1200 K) at 0.7 K/ps, under 0.3 GPa, and another, PET-MAD, annealed them. VASP, in r²SCAN+rVV10 without spin, then relaxed each glass's atoms and volume at 0 K. The melts were cooled under a load, which was chosen to bring six trial glasses near their measured densities. So fast a quench leaves more disorder than a real glass has, and the composition may really crystallise or unmix.", "cell": "Number 5 of 6. One cell's values scatter about the glass's.", "atoms_in_the_cell": {"As": 38, "Se": 62}, "structure": {"method": "A learned potential's quench, last relaxed in r²SCAN+rVV10 by our DFT code.", "cubic_cell_side_angstrom": 14.28, "positions_angstrom": {"As": [[12.73, 9.16, 13.18], [9.6, 4.17, 8.33], [4.41, 11.44, 0.88], [0.05, 6.71, 7.56], [0.69, 13.76, 4.34], [10.77, 9.95, 2.0], [9.16, 6.8, 13.53], [10.85, 12.32, 11.89], [5.89, 6.82, 12.94], [3.01, 10.08, 9.98], [3.18, 5.64, 6.43], [13.05, 2.69, 8.9], [0.36, 6.48, 3.91], [2.16, 12.96, 8.76], [4.27, 3.01, 2.74], [4.35, 11.51, 4.98], [8.2, 13.7, 13.91], [3.16, 5.39, 14.0], [7.44, 10.39, 3.6], [11.8, 7.71, 10.18], [4.63, 8.29, 3.8], [10.63, 5.1, 2.21], [3.29, 0.41, 0.05], [0.08, 3.69, 12.76], [12.72, 9.66, 4.62], [9.6, 12.29, 5.35], [10.49, 0.65, 3.03], [12.19, 0.94, 11.63], [10.77, 10.95, 8.71], [3.61, 2.37, 9.67], [13.6, 2.57, 2.51], [1.81, 8.54, 14.2], [3.92, 5.86, 9.9], [4.71, 13.0, 8.42], [0.52, 1.5, 5.83], [7.15, 4.5, 3.8], [7.56, 13.97, 10.57], [8.57, 6.65, 6.36]], "Se": [[9.1, 0.34, 4.95], [7.64, 5.12, 12.75], [11.6, 8.78, 8.03], [13.64, 1.51, 13.48], [12.33, 5.11, 13.19], [12.75, 5.75, 9.16], [3.64, 9.84, 13.36], [11.81, 2.35, 4.11], [6.27, 8.89, 2.14], [11.67, 3.19, 10.8], [6.39, 6.26, 5.33], [13.27, 12.3, 11.7], [1.97, 10.73, 7.88], [3.93, 7.33, 7.99], [3.05, 14.27, 4.03], [13.79, 11.24, 13.72], [3.03, 10.21, 3.42], [0.92, 3.2, 4.16], [1.86, 6.78, 12.5], [12.53, 6.09, 1.04], [1.37, 4.67, 7.72], [8.15, 6.09, 8.67], [5.09, 0.19, 10.35], [1.98, 7.49, 5.4], [5.64, 4.88, 1.96], [8.03, 2.32, 8.75], [5.26, 10.9, 9.38], [7.82, 12.23, 6.99], [14.12, 0.2, 2.25], [12.91, 6.28, 5.65], [5.79, 2.64, 4.58], [5.13, 4.03, 8.78], [14.04, 8.59, 2.9], [2.23, 12.1, 11.01], [2.89, 7.06, 1.51], [10.36, 3.3, 0.58], [11.38, 1.81, 7.32], [3.1, 3.0, 11.77], [8.83, 2.02, 1.86], [5.15, 1.35, 1.23], [7.66, 12.09, 12.12], [9.54, 4.47, 5.93], [13.82, 0.62, 9.86], [10.58, 9.96, 12.42], [5.48, 9.48, 5.75], [8.88, 6.68, 1.67], [10.5, 8.77, 4.11], [6.09, 12.41, 3.51], [10.64, 13.29, 14.06], [8.79, 11.3, 1.79], [2.49, 12.81, 1.47], [12.32, 11.51, 3.11], [2.85, 1.06, 6.26], [13.78, 8.81, 11.02], [9.82, 0.69, 8.63], [4.89, 13.15, 13.41], [7.55, 8.56, 13.14], [11.52, 12.34, 6.91], [5.62, 7.39, 10.65], [1.37, 3.9, 0.5], [8.63, 10.23, 7.85], [8.13, 1.24, 12.28]]}}, "density": {"method": "The volume that VASP's r²SCAN+rVV10 gave after the learned potential's quench.", "known_error": "It was about 4% under the measured density in 32 chalcogenide glasses and films.", "g_per_cm3": 4.42}, "thermal_conductivity": {"method": "Calculated by the harmonic theory of Allen and Feldman, in r²SCAN+rVV10 without spin, by our plane-wave PAW DFT code. That relaxed the cell's atoms again at its volume, to 0.003 eV/Å, and found its force constants by perturbation theory, at 300 eV and Γ. They were interpolated to 4×4×4 wavevectors, with the long-ranged forces of the Born charges. A mode's diffusivity sums its couplings to the others by the heat flux, and we gave that sum's delta function a Gaussian's standard deviation of 0.4 meV, which is four spacings of the lower half of the modes. The modes have Bose–Einstein statistics, and the structure is frozen at every temperature. Anharmonicity, the long free paths of sound waves, any electrons' heat and a film's interfaces are left out.", "known_error": "It usually reads low, and it failed its check on changes. For about 35 chalcogenide glasses and films at room temperature, it gave a median of about 0.75 of the measured value, and 0.6 to 1.15 for eight in ten. Most bulk selenides read about 0.7, as did Ge₂Sb₂Te₅, the best-measured film, while one laboratory's films and two Te-rich glasses mostly read high. It followed the changes among bulk Ge–Ga–Se glasses, but among like tellurides it did worse than assuming none. Other temperatures are unchecked, and many such glasses soften or crystallise below 600 K.", "cautions": ["Some of these results are doubtful; see the notes after them."], "at_300_k_w_per_m_k": 0.147, "along_x_y_and_z_at_300_k_w_per_m_k": [0.161, 0.146, 0.134], "by_temperature_w_per_m_k": {"100 K": 0.131, "150 K": 0.14, "200 K": 0.144, "250 K": 0.146, "300 K": 0.147, "400 K": 0.148, "500 K": 0.149, "600 K": 0.149}, "notes_on_the_results": {"cautions": ["In this cell, some interpolated modes away from Γ are imaginary, and are left out."]}}, "dielectric_response": {"method": "Perturbation theory in r²SCAN+rVV10 by our DFT code, on one shifted k-point, with the ions' part from the harmonic modes at Γ. One soft mode can dominate that part in a cell.", "known_error": "These weren't checked against measurements, and defect levels in a quenched cell's gap can inflate them. In 99 chalcogenide cells the electronic constant was a median 6% above that of a method in VASP, and the static one 9%.", "electronic_dielectric_constant": 8.36, "static_dielectric_constant": 13.1, "mean_born_charges_e": {"As": 1.78, "Se": -1.09}}, "run_times": ["r²SCAN+rVV10 relaxation, perturbation theory with a field and Allen–Feldman sums in our DFT code (100 atoms): 1,108 s on 16 vCPUs (AMD EPYC)."]}